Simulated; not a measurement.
{"formula": "Ba3Ho4O9", "space_group": "R32", "property": "surface energy and band edges", "of": {"face": "(1 0 -1 1)", "termination": "O, with O at 0.09 Å and Ba at 0.20 Å beneath it as cut"}, "method": {"name": "r²SCAN on a slab, with HSE06 for the band edges that are marked so", "program": "our DFT code", "known_error": "In our tests on ten faces, ionisation energies were on average 0.4 eV off in HSE06 and 0.8 in r²SCAN, and up to 1.1 and 1.7 too low (MgO), and seven faces' affinities 0.3 and 0.4 eV off on average, and up to 0.9 and 1.2; the surface energy is untested."}, "notes": ["The band edges are the crystal's own, and leave out the face's states in the gap.", "The band edges leave out the 4f levels of Ho, which may really lie in the gap and set the ionisation energy or the affinity.", "The slab is bare and stoichiometric. A learned potential (PET-OMat) chose its cut and starting positions, from which r²SCAN relaxed it, with its middle held. A reconstruction may have been missed.", "The remaining notes are on the crystal's structure and ground state.", "Ho is calculated as trivalent, with its 4f electrons held in the core, so their moment and levels are left out. Its PAW file is pslibrary's, regenerated with an added f projector that was set by agreement with VASP.", "The gap in r²SCAN is usually too narrow, but the 4f levels that are left out, above all Pr's and Tb's, can really lie inside a wide gap, and make the real one narrower still."], "caution": "Some of these results are doubtful; see the notes after them.", "structure": {"cell": {"a": 6.066, "c": 25.263}, "sites": [["Ba", "3a", 0, 0, 0], ["Ba", "6c", 0, 0, 0.4174], ["Ho", "6c", 0, 0, 0.1568], ["Ho", "6c", 0, 0, 0.2819], ["O", "9d", 0.4393, 0, 0], ["O", "18f", 0.0135, 0.5643, 0.4438]], "relaxed_in": "r²SCAN", "starting_structure": "a calculated one from the Materials Project", "slab": {"atoms": 48, "thickness_A": 15.4, "surface_cell": {"a": 6.07, "b": 9.12, "gamma": 109.4}}}, "values": {"surface_energy_J_per_m2": 1.34, "ionisation_energy_eV": 4.78, "electron_affinity_eV": 0.95, "ionisation_energy_hse06_eV": 5.45, "electron_affinity_hse06_eV": 0.72, "gap_at_face_eV": 3.13, "filled_surface_states_above_valence_top_eV": 0.18, "empty_surface_states_below_conduction_bottom_eV": 0.52, "tensile_surface_stress_averaged_over_directions_N_per_m": 0.7, "outer_atoms_move_out_from_slab_middle_A": {"O": -0.35}}, "ground_state": {"method": "r²SCAN", "program": "our DFT code", "energy_above_hull_meV_per_atom": 24, "magnetic_order_without_4f_moments": "none"}, "notes_on_the_results": {"notes": ["The lowest of the face's empty states lies only 1.47 eV under the vacuum level, and so may reach well outside the face.", "The cut breaks 11.5 Ho–O (2.21 to 2.39 Å) and 7.7 Ba–O (2.77 to 2.78 Å) bonds per nm², besides 7.7 Ba–O (3.40 to 3.45 Å) contacts, for the two new faces together.", "The remaining notes are on the crystal's structure and ground state.", "The crystal's relaxation began in space group R3 with 16 atoms in the primitive cell, and ended within 0.03 Å of the higher symmetry of space group R32.", "The crystal lies 24 meV per atom above another structure of this formula, one from our own calculations in space group R-3c."]}, "run_times": {"this_property": ["The learned potential PET-OMat, first guess at the structure, which DFT may not use (16 atoms): 8 s on 4 vCPUs (AMD EPYC).", "The learned potential PET-OMat, screening and relaxations of candidate slabs, 3 runs (at most 128 atoms): from 74 s (1 face) to 11 min (14 faces) on 16 vCPUs (AMD EPYC), summing to 14 min.", "Our DFT code, r²SCAN single point, 8 runs (cell with vacuum): from 13 s (48 atoms, 16 k-points) to 3.3 min (160 atoms, 8 k-points) on 16 vCPUs (AMD EPYC), summing to 8.4 min.", "Our DFT code, r²SCAN single point, 7 runs: from 18 s (32 atoms, 4 k-points, cell with vacuum) to 63 s (32 atoms, 40 k-points) on 4 vCPUs (AMD EPYC), summing to 3.6 min.", "Our DFT code, r²SCAN relaxation in a fixed cell, 8 runs (cell with vacuum): from 19 s (32 atoms, 9 k-points, 7 steps) to 4.1 min (160 atoms, 3 k-points, 10 steps) on 16 vCPUs (AMD EPYC), summing to 8.7 min.", "Our DFT code, r²SCAN single point with band energies, 4 runs (cell with vacuum): from 23 s (48 atoms, 16 k-points, bands at 8 k-points) to 5.8 min (160 atoms, 8 k-points, bands at 11 k-points) on 16 vCPUs (AMD EPYC), summing to 8.9 min.", "Our DFT code, r²SCAN single point with band energies, 2 runs (16 atoms, bands at 1 k-point): 7 s (25 k-points) and 7 s (32 k-points) on 4 vCPUs (AMD EPYC).", "Our DFT code, HSE06 single point with band energies (16 atoms, 25 k-points, bands at 5 k-points): 2.1 min on 16 vCPUs (AMD EPYC).", "Our DFT code, HSE06 single point, 2 runs (32 atoms, 4 k-points, cell with vacuum): 2.7 to 4.9 min each on 16 vCPUs (AMD EPYC).", "Together these used 13 vCPU-hours.", "These runs were for 4 cuts of its faces together."]}}